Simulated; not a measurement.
{"formula": "SrCo2Si2", "space_group": "Fddd", "property": "electric field gradients and quadrupole couplings", "method": {"name": "r²SCAN", "program": "dft", "known_error": "In our tests on 74 crystals, none a known magnet or with a U, 83 quadrupole couplings lay typically 10% from the measured ones, but small ones can be far off, and in four salts with nearly degenerate d orbitals Fe's Mössbauer splittings were mostly 1.6 to 3 times too large."}, "notes": ["The gradients are for atoms at rest. Vzz is the tensor's principal value of largest size. A coupling is the size of eQVzz/h, for the isotope's tabulated quadrupole moment Q (Stone, IAEA, INDC(NDS)-0833, 2021).", "The gradients are those of the magnetic state, whose order, uneven filling of the orbitals or slight distortion can give a site a gradient or an asymmetry that the structure's symmetry forbids. Where it makes a site's atoms differ, the largest is given. An NQR line leaves out the hyperfine field of that order, which would split it.", "The remaining notes are on the crystal's structure and ground state.", "r²SCAN puts the magnetic metals Cr, Fe and Co too low in energy beside many of their compounds, so one that has been made can seem unstable, most of all where that element is among its competing phases."], "caution": "Some of these results are doubtful; see the notes after them.", "values": {"sites": {"Sr": {"Vzz_1e21_V_per_m2": 5.44, "asymmetry": 0.51, "isotope": "87Sr", "quadrupole_coupling_size_MHz": 40.1, "highest_NQR_line_MHz": 6.54}, "Co": {"Vzz_1e21_V_per_m2": 2.92, "asymmetry": 0.49, "Vzz_axis": "at 51° to its shortest bond (to Si)", "isotope": "59Co", "quadrupole_coupling_size_MHz": 29.7, "highest_NQR_line_MHz": 6.2}, "Si": {"Vzz_1e21_V_per_m2": 5.48, "asymmetry": 0.53}}}, "structure": {"origin_choice": 2, "cell": {"a": 5.887, "b": 9.882, "c": 11.672}, "sites": [["Sr", "8a", 0.125, 0.125, 0.125], ["Co", "16g", 0.125, 0.125, 0.506], ["Si", "16f", 0.125, 0.4461, 0.125]], "relaxed_in": "r²SCAN", "starting_structure": "a calculated one from the Alexandria database"}, "ground_state": {"method": "r²SCAN", "program": "dft", "energy_above_hull_meV_per_atom": 20, "magnetic_order": "antiferromagnetic"}, "notes_on_the_results": {"notes": ["By Löwdin's projections, Co's d orbitals hold 8.03 electrons, and dxy + dx²−y² − (dxz + dyz)/2 − dz² is +0.15, with z along the axis of Vzz. These counts move charge from anions to cations, so they compare only between sites with like neighbours, and to about 0.03 electron. A positive imbalance makes Vzz more positive, but uneven p orbitals, which aren't counted, often outweigh it.", "At Sr and Si, a coarser mesh of k-points may change the gradient by up to a quarter, or by 0.04 × 10²¹ V/m² where it is small.", "The remaining notes are on the crystal's structure and ground state.", "The crystal lies 20 meV per atom above another structure of this formula, one from the Materials Project in space group I4/mmm.", "DFT often gives a metal weak moments that the real one lacks, so this one's may not be real."]}, "run_times": {"this_property": ["r²SCAN single point with electric field gradients, 2 runs (10 atoms, spin-polarised): 81 s (1,215 k-points) and 1.9 min (2,352 k-points) on 16 vCPUs (AMD EPYC).", "r²SCAN single point (10 atoms, 500 k-points, spin-polarised): 37 s on 16 vCPUs (AMD EPYC).", "Together these used 61 vCPU-minutes."]}}